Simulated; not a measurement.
{"step": "BHCl2* → BHCl* + Cl*", "face": "Mo(321)", "about": "Part of a network of reactions for the thermal atomic layer deposition of Mo on itself. The slab was cut from the crystal at rev-vdW-DF2's lattice (a = 3.149 Å), and is 8.2 Å thick, with its lowest 45% of atoms held. It has narrow (110) terraces, between close-packed steps. In rev-vdW-DF2's tests of this slab with Cl, CO and an adatom, a finer k-mesh than the energies' moved an energy of adsorption by up to 0.02 eV (0.9%), a wider cell (where the site was the same) by 0.010 eV (0.5%), and more held layers by 0.007 eV (0.4%), where the percentages are of those energies' mean size.", "method": "Plane-wave PAW DFT in our DFT code. rev-vdW-DF2 made the structures and vibrations, from starts that learned potentials proposed, and r²SCAN+rVV10, optB88-vdW and RPBE are single points on those structures. optB88-vdW is close kin to rev-vdW-DF2, so their agreement shows little, and RPBE has no dispersion, so it binds large fragments too weakly. A star marks what is adsorbed. Each fragment is alone in its cell on a clean face, where a film that grows is crowded and rough. Energies are electronic, with no zero-point energy unless they say so. The slab is Mo66, with its lowest 30 atoms held, in a cell of 1.11 nm² by 25 Å, with a dipole correction. Its k-mesh is 2×2 shifted for structures and 3×3 for energies, which are extrapolated from a Gaussian smearing of 0.2 eV. Each energy had a search for lower electronic states. rev-vdW-DF2's also tested for a magnet, and the other methods have spin only where it found one. Wavenumbers are with the slab held still, so by the reduced mass the stretch of a bond to one of its atoms is too low, by up to about half where that atom is much the lighter. Reactants and products are each at their lowest found, and apart, from runs that aren't among those timed here. Free molecules and solids were relaxed in rev-vdW-DF2 too, in cells and meshes of their own, and each method has one cutoff for them and the slab. Atoms count as bonded within 1.22 times the sum of their covalent radii plus 0.1 Å, and hollows of different stacking aren't told apart.", "search": "The learned potential PET-MAD began 18 scans and 40 guesses with the bonds half made, and refined the lowest, which it also tried at 24 other places. Another learned potential climbed from 32 copies of the lowest tops. DFT tried 4 of the lowest paths, and a lower one may exist. Moves between sites and conformers are taken to be faster than the step. One calculator jumped between all these structures, which is the likely cause of any warning on its trajectory's energy.", "known_errors": ["Against 15 barriers of small molecules on Ru, Rh, Ir and NiAl, derived from measurements (three are those of functionals that match molecular beams, one of them RPBE), the mean absolute error was 0.41 eV (46% of the mean size) in rev-vdW-DF2, 0.50 (55%) in r²SCAN+rVV10, 0.35 (39%) in optB88-vdW and 0.16 (18%) in RPBE. On average rev-vdW-DF2 put the 7 from the gas 0.56 eV (77%) too low, the 5 splittings on the surface 0.29 eV (31%) too low and the 3 recombinations 0.28 eV (22%) too high. In rev-vdW-DF2, 29 differences between them of over 0.2 eV (0.87 on average) were 58% off, and 86% had the right sign. So rev-vdW-DF2 missed our pass mark (0.2 eV and 25%, with differences under 50% off and 85% right in sign). RPBE met it. Trends between faces are barely tested. No measured case had a halogen, a precursor or a large ligand, or was on Mo or a silicide.", "A random 162 steps were searched again on PET-MAD alone, about three times as hard and from another seed. In rev-vdW-DF2 its top was over 0.1 eV lower (about 14% of a typical barrier) in 24, and that much higher in 11. Only 10 of the lower ones were converged saddles that lead to the products, and those were at most 0.5 eV lower.", "As a test of the program alone, VASP made r²SCAN+rVV10 single points on the same structures for 1099 steps of smaller fragments without spin. Its barriers differed from our DFT code's by a mean 0.004 eV (0.6% of their mean size), and by at most 0.03."], "outcome": "The top is a saddle that was converged on DFT's forces, with a negative curvature along its mode. DFT relaxations from its two sides gave the structures before and after it. Those could stop at 0.05 eV/Å, so either may be a shelf and no true minimum.", "top_above_the_reactants_eV": {"rev-vdW-DF2": 0.07, "r²SCAN+rVV10": 0.08, "optB88-vdW": 0.05, "RPBE": 0.06, "range": "0.03 eV, of values near zero (0.03 eV without RPBE)"}, "top_above_the_free_molecule_eV": {"rev-vdW-DF2": -2.45, "r²SCAN+rVV10": -2.71, "optB88-vdW": -2.35, "RPBE": -1.35, "range": "1.36 eV, 61% of their mean size (0.36 eV without RPBE)", "signs": "agree"}, "reaction_energy_eV": {"rev-vdW-DF2": -1.28, "r²SCAN+rVV10": -1.41, "optB88-vdW": -1.29, "RPBE": -1.38, "range": "0.13 eV, 10% of their mean size (0.13 eV without RPBE)", "signs": "agree"}, "rates": {"about": "By transition-state theory, at kT/h over the highest in free energy of the top and the two sides, with no tunnelling, diffusion or count of equivalent paths. Where two fragments meet, a constant is per site, and is to be multiplied by both coverages. The adsorbate's atoms vibrate harmonically on a rigid slab, with imaginary modes and those under 50 cm⁻¹ raised to that, which understates the entropy of what is loosely bound.", "°C": [200, 300, 400], "forward": {"rev-vdW-DF2_zero_point_change_to_the_top_eV": -0.02, "rev-vdW-DF2_prefactor_over_the_top_at_300_°C_per_s": "6.9e+12", "log10_rate_constant_per_s": {"rev-vdW-DF2": [12.3, 12.4, 12.5], "r²SCAN+rVV10": [12.2, 12.4, 12.4], "optB88-vdW": [12.5, 12.6, 12.6], "RPBE": [12.3, 12.5, 12.5], "range": [0.3, 0.2, 0.2], "range_without_RPBE": [0.3, 0.2, 0.2]}}, "backward": {"rev-vdW-DF2_zero_point_change_to_the_top_eV": 0.02, "rev-vdW-DF2_prefactor_over_the_top_at_300_°C_per_s": "1.5e+12", "log10_rate_constant_per_s": {"rev-vdW-DF2": [-2.4, 0.1, 1.9], "r²SCAN+rVV10": [-3.9, -1.1, 0.9], "optB88-vdW": [-2.3, 0.2, 2.0], "RPBE": [-3.4, -0.7, 1.2], "range": [1.6, 1.3, 1.1], "range_without_RPBE": [1.6, 1.3, 1.1]}}, "from_the_gas": {"about": "Of an ideal gas that is trapped at every collision, and then either leaves or takes this step, on 15 sites a nm².", "collisions_per_site_and_s_at_10_Pa": [8900.0, 8100.0, 7400.0], "log10_chance_per_collision": {"rev-vdW-DF2": [0.0, 0.0, 0.0], "r²SCAN+rVV10": [0.0, 0.0, 0.0], "optB88-vdW": [0.0, 0.0, 0.0], "RPBE": [0.0, 0.0, 0.0], "range": [0.0, 0.0, 0.0], "range_without_RPBE": [0.0, 0.0, 0.0]}}}, "in_rev-vdW-DF2": {"apart": {"BHCl2*": "Cl to 2 Mo; B to 3 Mo; H to 1 Mo; Cl to 1 Mo", "BHCl*": "B to 3 Mo; H to 1 Mo; Cl to 2 Mo", "Cl*": "Cl to 2 Mo"}, "along_the_path": {"before": {"eV_against_the_top_on_the_structures_mesh": -0.07, "parting_Cl1–B2_Å": 1.98, "bonded": "Cl to 2 Mo; B to 3 Mo; H to 1 Mo; Cl to 1 Mo"}, "top": {"eV_against_the_top_on_the_structures_mesh": 0.0, "parting_Cl1–B2_Å": 2.4, "bonded": "Cl to 2 Mo; B to 3 Mo; H to 1 Mo; Cl to 1 Mo"}, "after": {"eV_against_the_top_on_the_structures_mesh": -0.42, "parting_Cl1–B2_Å": 3.26, "bonded": "Cl to 3 Mo; B to 3 Mo; H to 1 Mo; Cl to 1 Mo"}}, "at_the_top": {"bonds_to_the_slab_Å": {"Cl1–Mo(s)": [2.53, 2.54], "B2–Mo(s)": [2.22, 2.26, 2.71], "H3–Mo(s)": [2.02], "Cl4–Mo(s)": [2.57]}, "own_bonds_Å": {"B2–H3": 1.26, "B2–Cl4": 1.87}, "bader_charge_e": -1.09, "bader_charges_e": {"Cl1": -0.57, "B2": 0.66, "H3": -0.54, "Cl4": -0.63}, "work_function_eV": {"clean": 4.45, "with_it": 4.48}, "d_band_centre_of_the_bonded_atoms_when_clean_eV": -0.19, "largest_move_of_a_slab_atom_Å": 0.11, "wavenumbers_cm-1": "162i 76 109 135 156 210 259 421 587 667 1076 2108", "structure_Å": "Cl1 0.00 0.00 1.32; B2 -1.65 -1.73 1.16; H3 -0.88 -2.60 1.65; Cl4 -2.86 -1.02 2.39; Mo(s) -0.54 1.49 -0.68; Mo(s) 1.44 -0.48 -0.71; Mo(s) -1.53 -0.99 -1.45; Mo(s) -1.45 -3.70 0.05; Mo(s) -3.57 -1.78 0.04"}}, "notes": ["No barrier was sought between the gas and its adsorbed state."], "run_times": ["a search for a fragment's poses with the learned potential PET-MAD (70 atoms): 412 s on 16 vCPUs (Intel Xeon).", "a search for a step's saddles with the learned potential PET-MAD (70 atoms): 277 s on 16 vCPUs (AMD EPYC).", "rev-vdW-DF2 search for a saddle and its ends in our DFT code, with the learned potential PET-MAD choosing the steps, 2 runs (70 atoms): 626 to 1,674 s each on 16 vCPUs (AMD EPYC, Intel Xeon).", "rev-vdW-DF2 relaxation of a slab in our DFT code (66 atoms): 29 s on 16 vCPUs (AMD EPYC).", "rev-vdW-DF2 single point on a slab in our DFT code, with a search for lower electronic states, 3 runs (66 to 70 atoms): 16 to 343 s each on 16 vCPUs (AMD EPYC).", "r²SCAN+rVV10 single point on a slab in our DFT code, with a search for lower electronic states, 2 runs (66 to 70 atoms): 117 to 321 s each on 16 vCPUs (AMD EPYC, Intel Xeon).", "optB88-vdW single point on a slab in our DFT code, with a search for lower electronic states, 2 runs (66 to 70 atoms): 36 to 92 s each on 16 vCPUs (AMD EPYC, Intel Xeon).", "RPBE single point on a slab in our DFT code, with a search for lower electronic states, 2 runs (66 to 70 atoms): 34 to 65 s each on 16 vCPUs (AMD EPYC, Intel Xeon).", "searches for saddles and their ends with a learned potential, and not DFT (70 atoms): 21 s on one shared H100.", "rev-vdW-DF2 force constants of an adsorbate by finite differences in our DFT code (70 atoms): 1,150 s on 16 vCPUs (Intel Xeon)."]}